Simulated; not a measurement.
{"formula": "HfP2", "space_group": "I4/mcm", "property": "orbital make-up of the electronic states", "method": {"name": "r²SCAN, with Löwdin's projections of the states", "program": "our DFT code", "known_error": "In our tests on 61 crystals, our DFT code and VASP agreed within 0.05 eV on a centre and 1 point on a share nine times in ten, but another choice of orbitals often changes a share by 10 to 60% of itself, and typically moves a centre by 0.1 eV, or by 0.3 for an early metal's d and 0.7 for a metal's p."}, "notes": ["Our DFT code projects the states on free atoms' orbitals, made orthogonal by Löwdin's method, and our own script averages over energy, so counts and shares are approximate.", "A shell's centre is the mean energy of the middle 80% of its filled states, over all its element's atoms, and its marks are the means around their 10% and 90% points. Its count includes its share of the bonds, so a formally empty shell has one too.", "Energies are from the Fermi level, and states are counted down to −17 eV. A shell may have gaps between its marks, so its centre is a mean and needn't be a level. Weight in a distant band can pull a mark far out, and the centre too.", "Densities of states are of both spins, and are converged to about 5%, except beside narrow peaks and in dips. Those at the Fermi level are averaged over about 0.1 eV, so beside a steep edge they take in its tail.", "The rest of the states lies in shells that aren't named, such as most elements' outer s, or in no orbital, as between the atoms. Most metals' empty p shells aren't projected on, so their neighbours' counts and shares take in part of that weight.", "These states are calculated without spin–orbit coupling, which would split Hf 5d."], "structure": {"cell": {"a": 5.597, "c": 6.528}, "sites": [["Hf", "4a", 0, 0, 0.25], ["P", "8h", 0.1371, 0.6371, 0]], "relaxed_in": "r²SCAN", "starting_structure": "a calculated one from the Alexandria database"}, "values": {"filled_shells": {"Hf 5d": {"electrons_per_atom": 3.0, "centre_eV": -3.47, "lower_mark_eV": null, "upper_mark_eV": -1.1}, "P 3p": {"electrons_per_atom": 3.6, "centre_eV": -3.64, "lower_mark_eV": -8.0, "upper_mark_eV": -1.3}}, "states_at_the_fermi_level_per_eV_per_atom": 0.13, "mean_states_per_eV_per_atom_in_ranges_from_the_fermi_level": {"−1.5 to 0 eV": 0.35, "−0.3 to 0 eV": 0.13, "0 to 0.3 eV": 0.14, "0 to 1.5 eV": 0.16}, "shares_at_the_fermi_level_percent": {"Hf 5d": 52, "P 3p": 41, "the rest": 7}, "states_at_the_fermi_level_per_eV_per_atom_of_its_element": {"Hf 5d": 0.21, "P 3p": 0.081}}, "ground_state": {"method": "r²SCAN", "program": "our DFT code", "energy_above_hull_meV_per_atom": 0, "magnetic_order": "none"}, "notes_on_the_results": {"notes": ["Part of Hf 5d lies far down, among the s bands, which pull its lower mark down to −9.6 eV, so that isn't given as a value.", "Within 1.5 eV of the Fermi level the density of states, per eV and atom and averaged over about 0.1 eV, is highest (0.84) at the lower end of that range. Within 1.5 eV of the Fermi level it is lowest (0.13) at −0.20 eV."]}, "run_times": {"this_property": ["Our DFT code, r²SCAN single point with density of states (6 atoms, 9×9×9 k-mesh, 17×17×17 k-mesh for the density of states): 10 s on 16 vCPUs (AMD EPYC)."]}}